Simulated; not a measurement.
{"material": "amorphous SiO₂/largely crystalline HfO₂ with an oxide layer of Na", "family": "dipole layers between amorphous silica and largely crystalline hafnia", "design": {"dopant": "Na", "codopant": null, "share": 50}, "added_cations_1e14_per_cm2": {"Na": 7.26}, "method": "Learned potentials made this structure. NEP89 quenched the two films, and PET-MAD relaxed them, and then, with every mass set to 25 u, melted the middle of the stack at 5000 K, held it at 3200 K for 4.5 ps, cooled it to 1400 K in 9 ps and then to 100 K, and relaxed it. r²SCAN at 500 eV (PAW, Γ point, dipole correction) then relaxed it for up to 12 steps, towards 0.12 eV/Å. Atoms tagged 0 stayed where the potentials put them, and those tagged 2 moved as one body. The undoped stacks' and crystalline oxides' values were calculated beforehand in the DFT code, with the same PAW files. A threshold shift is the vacuum step of a blank, which is the same stack with a layer of HfO₂, less this stack's.", "check_against_measurements": "This method missed its check: for six elements, differences between mean shifts were 0.32 V off, where 0.25 was allowed and predicting no change gives 0.44. That supports a large change's direction, and not its size. The other quantities are unchecked. No measured shift was compared for Na.", "limits": "There is no silicon channel, gate metal or fixed charge, and the layer was put at the interface by hand. The potentials have no explicit long-range electrostatics. PET-MAD's energies favour large dipoles more than r²SCAN's do, so it probably exaggerates differences between layers. The slab's free faces can set its gap. The melt's height is fixed by an assumed volume for each oxide, which the added thickness mostly repeats.", "note": "This is one small glass. Its step scatters from glass to glass by 0.6 to 1.2 V, depending on the layer, so only the mean of many is a prediction. A state's shares are as the DFT code divides it among the atoms, and another division would give other shares.", "zero_of_the_shifts": "The blank only adds HfO₂ to HfO₂, which should shift nothing, yet its vacuum step lies 0.26 ± 0.05 V from that of the stack with no layer, for an unknown cause. So the zero of these shifts is unsure by about that much, and those from the blank were mostly more negative than the measured ones.", "threshold_shift_of_all_cells_V": {"mean": -1.595, "standard_error": 0.097, "cells": 127, "mean_from_the_stack_with_no_layer": -1.33}, "r2SCAN": {"vacuum_step_hafnia_less_silica_eV": -0.92, "slab_gap_eV": 3.307, "highest_filled_state_shares": {"Si": 0.04, "O": 0.93, "Hf": 0.02, "Na": 0.01}, "lowest_empty_state_shares": {"Si": 0.0, "O": 0.39, "Hf": 0.61, "Na": 0.0}, "threshold_shift_V": 0.299, "largest_force_left_eV_per_angstrom": 0.075, "dopants": {"Na": {"effective_coordination_number": 3.9, "oxygen_bond_angstrom": 2.341, "share_of_its_oxygens_on_Si": 0.59, "share_of_its_oxygens_on_Hf": 0.59}}, "Si_O_Si_bridges": 42, "oxygens_on_one_Si": 12, "O_O_bonds": 0}, "structure_from_the_learned_potentials": {"cell_angstrom": [10.5, 10.5, 28.0], "elements": "Si O O Si Si O O O O Si O O O Si O Si O Si O O O O Si O Si Si Si Si O O Si O O O Si Si Si Si O O O O Si O O O Si O O O O O O O O Si O O O O O O O O O Si O Si O Si O Si O O O Hf O O Hf O Hf Hf Hf O O Hf Hf O Hf O O O Hf O Hf O O O O O Hf Hf O O Hf O Hf O O O O O O Hf Hf O O Hf O O O O O Hf O Hf O O O Hf O Hf O O O Hf Hf O O Hf O O O O O Na Na Na Na Na Na O O Na Na O", "tags": "011110101110101011011100011100110011010010000101001111111101111000100001212211212121211222211211112122212211112111122122121122222212211212112121111111111111", "positions_angstrom": [[6.169, 8.598, 8.446], [1.122, 0.123, 11.416], [9.751, 3.32, 9.612], [0.414, 9.218, 11.05], [8.819, 5.107, 13.557], [3.147, 6.063, 6.687], [1.44, 7.926, 11.164], [7.966, 6.501, 5.944], [5.643, 8.259, 9.976], [8.717, 7.74, 12.111], [9.34, 4.158, 12.27], [3.481, 0.656, 8.107], [8.805, 2.352, 15.471], [1.668, 5.991, 7.377], [7.187, 8.229, 12.403], [1.436, 3.488, 6.078], [4.825, 8.903, 12.48], [1.475, 1.534, 12.161], [7.749, 8.847, 8.638], [2.394, 5.776, 15.257], [5.062, 1.356, 10.128], [0.474, 5.434, 10.734], [9.06, 3.06, 6.424], [9.16, 4.525, 7.068], [2.323, 1.757, 8.294], [10.341, 3.956, 10.977], [4.287, 5.236, 11.811], [1.67, 6.482, 10.451], [2.502, 4.258, 5.065], [5.231, 5.897, 5.287], [8.978, 8.007, 9.238], [7.279, 5.058, 13.795], [0.892, 1.212, 8.816], [1.892, 6.64, 8.857], [5.754, 7.941, 11.586], [7.31, 1.878, 15.854], [6.396, 6.218, 6.431], [4.333, 8.75, 14.095], [6.425, 4.864, 7.368], [9.197, 1.808, 7.457], [9.66, 4.86, 14.949], [5.918, 7.503, 7.287], [6.14, 3.351, 6.791], [2.119, 2.193, 6.742], [5.834, 2.175, 7.861], [2.96, 2.768, 9.429], [3.899, 4.96, 5.714], [2.846, 9.188, 14.195], [10.445, 3.09, 5.483], [4.702, 3.563, 6.042], [4.613, 7.155, 14.341], [3.126, 1.737, 11.963], [2.988, 5.802, 11.075], [0.993, 2.924, 11.455], [5.454, 6.334, 11.674], [3.915, 2.41, 10.705], [4.716, 3.76, 11.186], [8.965, 0.894, 9.933], [7.493, 2.953, 5.909], [3.939, 4.857, 13.356], [8.603, 7.202, 10.603], [10.264, 8.943, 9.565], [0.94, 1.701, 13.664], [9.209, 6.753, 8.275], [0.376, 6.528, 6.457], [5.028, 0.92, 8.525], [9.728, 9.011, 12.17], [9.854, 1.72, 8.94], [5.696, 10.062, 8.025], [9.309, 6.097, 6.827], [1.32, 4.409, 7.438], [3.892, 5.779, 14.777], [7.356, 9.974, 21.117], [7.292, 8.466, 17.167], [2.102, 2.238, 22.883], [5.607, 3.61, 21.408], [9.277, 6.667, 13.163], [0.473, 8.526, 17.25], [3.858, 6.193, 22.51], [2.097, 8.652, 19.326], [2.106, 3.608, 21.41], [5.5, 9.792, 17.333], [9.106, 8.86, 21.41], [3.97, 0.59, 17.199], [5.609, 5.048, 22.934], [7.368, 1.786, 18.883], [0.531, 7.181, 18.754], [7.355, 7.448, 20.926], [0.358, 6.195, 22.51], [0.353, 7.447, 20.926], [9.106, 7.49, 22.883], [5.649, 8.594, 19.187], [0.105, 1.211, 15.505], [5.608, 10.298, 22.933], [2.139, 10.001, 17.484], [7.561, 5.579, 17.492], [4.008, 3.332, 17.339], [9.11, 3.176, 19.035], [2.103, 7.488, 22.885], [2.166, 0.861, 18.966], [2.105, 8.859, 21.412], [7.358, 6.195, 22.509], [3.851, 7.447, 20.927], [0.123, 0.56, 17.567], [0.356, 0.946, 22.508], [0.356, 9.973, 21.12], [0.508, 2.171, 18.805], [5.04, 5.166, 15.753], [1.861, 0.431, 15.794], [10.265, 5.637, 17.775], [0.352, 2.196, 20.924], [0.385, 3.013, 16.885], [7.107, 3.053, 17.058], [9.201, 4.284, 16.868], [7.212, 7.209, 18.725], [9.106, 10.298, 22.934], [3.85, 2.196, 20.924], [5.624, 4.47, 17.556], [0.358, 4.724, 21.12], [2.107, 10.297, 22.934], [2.08, 3.331, 19.301], [5.604, 2.24, 22.879], [2.271, 6.163, 18.645], [3.759, 7.368, 18.87], [2.109, 5.047, 22.935], [3.857, 0.946, 22.508], [9.103, 2.24, 22.879], [3.856, 4.723, 21.12], [5.604, 7.489, 22.882], [9.106, 3.61, 21.408], [6.259, 1.717, 14.706], [7.357, 0.946, 22.506], [3.856, 9.972, 21.12], [8.667, 0.338, 19.055], [5.651, 0.752, 18.941], [5.606, 8.86, 21.409], [3.903, 1.988, 18.773], [7.352, 2.199, 20.923], [5.701, 3.333, 19.317], [9.102, 9.65, 17.459], [9.107, 5.048, 22.934], [9.078, 8.111, 19.1], [7.357, 4.725, 21.118], [5.355, 6.098, 18.699], [3.771, 8.568, 17.276], [7.33, 10.097, 14.052], [3.838, 0.916, 14.885], [5.741, 3.631, 13.919], [7.361, 2.272, 10.43], [2.062, 4.566, 17.202], [6.756, 6.794, 15.215], [9.397, 10.123, 15.463], [7.281, 0.578, 16.885], [1.186, 7.888, 14.92], [1.245, 4.23, 14.046], [5.389, 9.475, 15.155]]}, "structure_after_r2SCAN": {"cell_angstrom": [10.5, 10.5, 28.0], "elements": "Si O O Si Si O O O O Si O O O Si O Si O Si O O O O Si O Si Si Si Si O O Si O O O Si Si Si Si O O O O Si O O O Si O O O O O O O O Si O O O O O O O O O Si O Si O Si O Si O O O Hf O O Hf O Hf Hf Hf O O Hf Hf O Hf O O O Hf O Hf O O O O O Hf Hf O O Hf O Hf O O O O O O Hf Hf O O Hf O O O O O Hf O Hf O O O Hf O Hf O O O Hf Hf O O Hf O O O O O Na Na Na Na Na Na O O Na Na O", "tags": "011110101110101011011100011100110011010010000101001111111101111000100001212211212121211222211211112122212211112111122122121122222212211212112121111111111111", "positions_angstrom": [[6.169, 8.598, 8.446], [1.1, -0.006, 11.378], [9.832, 3.332, 9.495], [0.407, 9.071, 11.09], [8.637, 4.84, 13.412], [3.147, 6.063, 6.687], [1.457, 7.816, 11.178], [7.966, 6.501, 5.944], [5.624, 8.181, 9.936], [8.64, 7.59, 12.105], [9.234, 4.003, 12.094], [3.481, 0.656, 8.107], [8.578, 1.857, 15.171], [1.668, 5.991, 7.377], [7.107, 8.113, 12.342], [1.436, 3.488, 6.078], [4.642, 8.596, 12.385], [1.433, 1.413, 12.093], [7.749, 8.847, 8.638], [2.184, 5.371, 15.072], [5.055, 1.262, 10.134], [0.508, 5.362, 10.77], [9.06, 3.06, 6.424], [9.16, 4.525, 7.068], [2.323, 1.757, 8.294], [10.353, 3.887, 10.904], [4.304, 5.086, 11.706], [1.702, 6.399, 10.438], [2.502, 4.258, 5.065], [5.231, 5.897, 5.287], [8.947, 7.975, 9.252], [7.092, 4.697, 13.557], [0.892, 1.212, 8.816], [1.892, 6.64, 8.857], [5.695, 7.768, 11.512], [7.083, 1.398, 15.574], [6.396, 6.218, 6.431], [4.072, 8.344, 13.95], [6.425, 4.864, 7.368], [9.197, 1.808, 7.457], [9.438, 4.472, 14.786], [5.918, 7.503, 7.287], [6.14, 3.351, 6.791], [2.119, 2.193, 6.742], [5.834, 2.175, 7.861], [2.97, 2.756, 9.426], [3.899, 4.96, 5.714], [2.548, 8.63, 14.011], [10.445, 3.09, 5.483], [4.702, 3.563, 6.042], [4.46, 6.78, 14.236], [3.089, 1.632, 11.914], [3.059, 5.707, 10.931], [0.957, 2.826, 11.435], [5.503, 6.149, 11.578], [3.913, 2.316, 10.684], [4.787, 3.628, 11.101], [8.975, 0.949, 9.982], [7.493, 2.953, 5.909], [3.805, 4.589, 13.165], [8.556, 7.112, 10.578], [10.233, 8.887, 9.613], [0.866, 1.505, 13.583], [9.209, 6.753, 8.275], [0.376, 6.528, 6.457], [5.028, 0.92, 8.525], [9.729, 8.797, 12.21], [9.854, 1.72, 8.94], [5.696, 10.062, 8.025], [9.309, 6.097, 6.827], [1.32, 4.409, 7.438], [3.69, 5.41, 14.618], [7.126, 9.322, 20.831], [7.058, 7.904, 16.878], [1.872, 1.586, 22.597], [5.376, 2.958, 21.122], [9.076, 6.443, 13.148], [0.238, 7.93, 16.94], [3.628, 5.541, 22.224], [1.869, 8.054, 19.035], [1.876, 2.956, 21.124], [5.273, 9.241, 17.093], [8.875, 8.208, 21.124], [3.727, 0.014, 16.958], [5.379, 4.396, 22.648], [7.142, 1.192, 18.596], [0.316, 6.603, 18.473], [7.125, 6.796, 20.64], [0.128, 5.543, 22.224], [0.123, 6.795, 20.64], [8.876, 6.837, 22.597], [5.424, 8.0, 18.922], [-0.104, 0.717, 15.27], [5.378, 9.646, 22.647], [1.918, 9.412, 17.172], [7.333, 5.022, 17.241], [3.802, 2.733, 17.026], [8.875, 2.57, 18.766], [1.873, 6.836, 22.599], [1.923, 0.255, 18.674], [1.875, 8.207, 21.126], [7.128, 5.543, 22.223], [3.621, 6.795, 20.641], [-0.116, -0.019, 17.289], [0.126, 0.293, 22.222], [0.126, 9.32, 20.834], [0.285, 1.568, 18.531], [4.807, 4.713, 15.573], [1.642, -0.067, 15.538], [10.021, 5.037, 17.589], [0.122, 1.544, 20.638], [0.148, 2.448, 16.626], [6.9, 2.529, 16.801], [8.954, 3.731, 16.654], [6.986, 6.644, 18.457], [8.876, 9.646, 22.648], [3.62, 1.544, 20.638], [5.393, 3.902, 17.313], [0.128, 4.072, 20.834], [1.877, 9.645, 22.648], [1.865, 2.716, 19.009], [5.373, 1.588, 22.593], [2.049, 5.581, 18.335], [3.53, 6.776, 18.581], [1.879, 4.395, 22.649], [3.626, 0.294, 22.222], [8.873, 1.588, 22.593], [3.626, 4.071, 20.834], [5.374, 6.837, 22.596], [8.876, 2.958, 21.122], [6.027, 1.318, 14.42], [7.127, 0.294, 22.22], [3.625, 9.32, 20.834], [8.405, -0.278, 18.735], [5.428, 0.164, 18.674], [5.376, 8.208, 21.123], [3.66, 1.402, 18.486], [7.122, 1.547, 20.637], [5.456, 2.729, 19.034], [8.893, 9.06, 17.143], [8.877, 4.396, 22.648], [8.856, 7.527, 18.822], [7.127, 4.073, 20.832], [5.134, 5.516, 18.457], [3.566, 7.993, 17.0], [7.034, 9.718, 13.934], [3.647, 0.596, 14.732], [5.537, 3.269, 13.719], [7.419, 2.312, 10.698], [1.854, 3.968, 16.932], [6.561, 6.329, 15.063], [9.185, 9.605, 15.182], [7.03, 0.068, 16.56], [0.83, 7.349, 14.62], [1.001, 3.831, 13.954], [5.099, 9.122, 14.976]]}, "run_times": ["melt and quench of 2 cells with the learned potential PET-MAD, 64 runs (156 atoms): 2,113 to 5,849 s each on 4 vCPUs (AMD EPYC, Intel Xeon).", "r²SCAN relaxation, 127 runs (156 atoms): 108 to 734 s each on 16 vCPUs (AMD EPYC, Intel Xeon).", "HSE06 single point, 4 runs (156 atoms): 373 to 751 s each on 16 vCPUs (AMD EPYC, Intel Xeon)."]}